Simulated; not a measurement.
{"fragment": "O2", "formula": "O2", "face": "RuAl(100)", "about": "Part of a network of reactions for the thermal atomic layer deposition of RuAl on itself. The slab was cut from the crystal at rev-vdW-DF2's lattice (a = 2.993 Å), and is 8.8 Å thick, with its lowest 57% of atoms held and Al outermost. In rev-vdW-DF2 it had the lowest surface energy of 8 endings of 5 low-index faces that aren't polar, each in its smallest cell, at chemical potentials midway between those of the film's equilibria with its two neighbouring solids. In rev-vdW-DF2's tests of this slab with Cl, CO and an adatom, a finer k-mesh than the energies' moved an energy of adsorption by up to 0.02 eV (0.9%), a wider cell (where the site was the same) by 0.02 eV (0.9%), and more held layers by 0.02 eV (1.2%), where the percentages are of those energies' mean size.", "method": "Plane-wave PAW DFT. rev-vdW-DF2 made the structures and vibrations, from starts that learned potentials proposed, and r²SCAN+rVV10, optB88-vdW and RPBE are single points on those structures. optB88-vdW is close kin to rev-vdW-DF2, so their agreement shows little, and RPBE has no dispersion, so it binds large fragments too weakly. A star marks what is adsorbed. Each fragment is alone in its cell on a clean face, where a film that grows is crowded and rough. Energies are electronic, with no zero-point energy unless they say so. The slab is Al48Ru36, with its lowest 48 atoms held, in a cell of 1.07 nm² by 25 Å, with a dipole correction. Its k-mesh is 2×2 shifted for structures and 3×3 for energies, which are extrapolated from a Gaussian smearing of 0.2 eV. Each energy had a search for lower electronic states. rev-vdW-DF2's also tested for a magnet, and the other methods have spin only where it found one. Free molecules and solids were relaxed in rev-vdW-DF2 too, in cells and meshes of their own, and each method has one cutoff for them and the slab. Atoms count as bonded within 1.22 times the sum of their covalent radii plus 0.1 Å, and hollows of different stacking aren't told apart. Wavenumbers are with the slab held still, so by the reduced mass the stretch of a bond to one of its atoms is too low, by up to about half where that atom is much the lighter.", "search": "The learned potential PET-MAD relaxed 40 starts, which were made by bringing the free molecule down onto the face, and as that could put its centre on the slab, 24 more that were docked. It then tried 16 changes to the lowest. Another learned potential relaxed 48 more starts. DFT relaxed 2 of the proposed structures.", "known_errors": ["Against 9 binding energies of H, O and small molecules on Ru, Rh and Ir, derived from measurements, the mean absolute error was 0.33 eV (29% of the mean size) in rev-vdW-DF2, 0.49 (43%) in r²SCAN+rVV10, 0.33 (29%) in optB88-vdW and 0.29 (25%) in RPBE. In rev-vdW-DF2, all of them were too strong. RPBE's error is mostly that of NH₃ and two alkanes, which it binds too weakly or not at all. In rev-vdW-DF2, 7 differences between them of over 0.2 eV (0.61 on average) were 25% off, and 100% had the right sign. So rev-vdW-DF2 missed our pass mark (0.2 eV and 25%, with differences under 50% off and 85% right in sign). Trends between faces are barely tested. No measured case had a halogen, a precursor or a large ligand, or was on Mo or a compound.", "A random 75 early fragments were searched again, about three times as hard and from another seed. In rev-vdW-DF2 that found a state over 0.1 eV lower (3% of a mean formation energy) in 6 of them, by at most 0.8 eV. The larger ones among them had had about 50 to 65 starts on PET-MAD, where later ones have 112."], "first_starts_that_became_something_else_on_PET-MAD": {"2 O*": 24}, "adsorption_energy_eV": {"reaction": "O2(g) → O2*", "unpaired_electrons_in_the_gas": 2, "rev-vdW-DF2": -3.43, "r²SCAN+rVV10": -3.19, "optB88-vdW": -3.6, "RPBE": -2.89, "range": "0.71 eV, 22% of their mean size (0.41 eV without RPBE)", "signs": "agree"}, "formation_energy_eV": {"reaction": "2 H2O(g) → O2* + 2 H2(g)", "rev-vdW-DF2": 1.43, "r²SCAN+rVV10": 1.78, "optB88-vdW": 1.16, "RPBE": 1.83, "range": "0.67 eV, 43% of their mean size (0.62 eV without RPBE)", "signs": "agree"}, "desorption": {"about": "Whole, by detailed balance with an ideal gas, assuming that every collision sticks with no barrier, on 15 sites a nm². It may react sooner. The adsorbate's atoms vibrate harmonically on a rigid slab, with imaginary modes and those under 50 cm⁻¹ raised to that, which understates the entropy of what is loosely bound.", "°C": [200, 300, 400], "rev-vdW-DF2_zero_point_change_on_adsorbing_eV": 0.04, "free_energy_of_adsorption_at_10_Pa_eV": {"rev-vdW-DF2": [-2.26, -2.02, -1.79], "r²SCAN+rVV10": [-2.03, -1.79, -1.56], "optB88-vdW": [-2.44, -2.2, -1.97], "RPBE": [-1.72, -1.49, -1.25]}, "log10_rate_constant_per_s": {"rev-vdW-DF2": [-19.9, -13.7, -9.3], "r²SCAN+rVV10": [-17.4, -11.6, -7.6], "optB88-vdW": [-21.8, -15.2, -10.7], "RPBE": [-14.2, -8.9, -5.3], "range": [7.6, 6.3, 5.4], "range_without_RPBE": [4.4, 3.6, 3.1]}}, "in_rev-vdW-DF2": {"bonded": "O to 1 Al (×2)", "bonds_to_the_slab_Å": {"O1–Al(s)": [1.8], "O2–Al(s)": [1.8]}, "own_bonds_Å": {"O1–O2": 1.49}, "bader_charge_e": -1.64, "bader_charges_e": {"O1": -0.82, "O2": -0.82}, "work_function_eV": {"clean": 3.36, "with_it": 4.37}, "largest_move_of_a_slab_atom_Å": 0.21, "wavenumbers_cm-1": "78 91 205 471 521 783", "structure_Å": "O1 0.00 0.00 1.87; O2 -0.82 -1.24 1.87; Al(s) 0.37 0.55 0.19; Al(s) -1.19 -1.79 0.19"}, "run_times": ["a search for a fragment's poses with the learned potential PET-MAD (86 atoms): 239 s on 16 vCPUs (AMD EPYC).", "relaxations with a learned potential, and not DFT (86 atoms): 6 s on one shared H100.", "rev-vdW-DF2 relaxation of a slab, 3 runs (84 to 86 atoms): 28 to 315 s each on 16 vCPUs (AMD EPYC).", "rev-vdW-DF2 single point on a slab, with a search for lower electronic states, 3 runs (84 to 86 atoms): 19 to 410 s each on 16 vCPUs (AMD EPYC).", "r²SCAN+rVV10 single point on a slab, with a search for lower electronic states, 2 runs (84 to 86 atoms): 89 to 153 s each on 16 vCPUs (AMD EPYC).", "optB88-vdW single point on a slab, with a search for lower electronic states, 2 runs (84 to 86 atoms): 42 to 56 s each on 16 vCPUs (AMD EPYC).", "RPBE single point on a slab, with a search for lower electronic states, 2 runs (84 to 86 atoms): 21 to 39 s each on 16 vCPUs (AMD EPYC).", "rev-vdW-DF2 force constants of an adsorbate by finite differences in the DFT code (86 atoms): 208 s on 16 vCPUs (AMD EPYC)."]}